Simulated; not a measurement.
{"fragment": "CH3", "formula": "CH3", "covered_by": "Si*, 21 in the cell, or 13.7 a nm²", "face": "NbSi₂(10-12)", "about": "Part of a network of reactions for the thermal atomic layer deposition of NbSi2 on itself. The slab was cut from the crystal at rev-vdW-DF2's lattice (a = 4.810, c = 6.607 Å), and is 7.6 Å thick, with its lowest 52% of atoms held and Si outermost. In rev-vdW-DF2 it had the lowest surface energy, by only 1 to 3%, of 24 endings of 6 low-index faces that aren't polar, each in its smallest cell, at chemical potentials midway between those of the film's equilibria with its two neighbouring solids. In rev-vdW-DF2's tests of this slab with Cl, CO and an adatom, a finer k-mesh than the energies' moved an energy of adsorption by up to 0.006 eV (0.5%), a wider cell (where the site was the same) by 0.01 eV (1.0%), and more held layers by 0.03 eV (2.5%), where the percentages are of those energies' mean size.", "method": "Plane-wave PAW DFT in our DFT code. rev-vdW-DF2 made the structures and vibrations, from starts that learned potentials proposed, and r²SCAN+rVV10, optB88-vdW and RPBE are single points on those structures. optB88-vdW is close kin to rev-vdW-DF2, so their agreement shows little. RPBE has no dispersion, so it binds large fragments too weakly, to the slab and to each other. A star marks what is adsorbed. Energies are electronic, with no zero-point energy unless they say so. PET-MAD ran with D3 dispersion. The slab is Nb27Si60, with its lowest 45 atoms held, in a cell of 1.53 nm² by 25 Å, with a dipole correction. Its k-mesh is 2×2 shifted for structures and 3×3 shifted for energies, which are extrapolated from a Gaussian smearing of 0.2 eV. Each energy had a search for lower electronic states. rev-vdW-DF2's also tested for a magnet, and the other methods have spin only where it found one. In a bond or a structure the slab's atoms are marked (s) and the layer's (l), and z is from the slab's highest atom under the layer alone. Atoms count as bonded within 1.22 times the sum of their covalent radii plus 0.1 Å, and hollows of different stacking aren't told apart. Wavenumbers are with the slab held still, so by the reduced mass the stretch of a bond to one of its atoms is too low, by up to about half where that atom is much the lighter. The layer is held still too, so the stretch of a heavy atom's bond to one of its light atoms can be several times too low. The layer serves as the surface. Its atoms stay near their places in the lowest arrangement found in which all touch the slab, and none of the slab's moves by over about 1.8 Å. Each energy is taken against that layer alone. Whatever the equation names is added to the whole layer. Whether such a layer would form, or last at a process's temperature, isn't tested here.", "the_layer_alone_in_rev-vdW-DF2": {"copies_by_their_bonds": {"Si to 1 Nb and 1 Si": 9, "Si to 1 Si": 4, "Si to 2 Nb and 2 Si": 2, "Si to 1 Nb and 3 Si": 2, "Si to 1 Nb and 2 Si": 2, "Si to 2 Nb and 1 Si": 1, "Si to 2 Si": 1}, "contacts_of_bonding_length_between_copies": {"Si–Si": 29}}, "known_errors": ["Against 9 binding energies of H, O and small molecules on Ru, Rh and Ir, derived from measurements, the mean absolute error was 0.33 eV (29% of the mean size) in rev-vdW-DF2, 0.49 (43%) in r²SCAN+rVV10, 0.33 (29%) in optB88-vdW and 0.29 (25%) in RPBE. In rev-vdW-DF2, all of them were too strong. RPBE's error is mostly that of NH₃ and two alkanes, which it binds too weakly or not at all. In rev-vdW-DF2, 7 differences between them of over 0.2 eV (0.61 on average) were 25% off, and 100% had the right sign. So rev-vdW-DF2 missed our pass mark (0.2 eV and 25%, with differences under 50% off and 85% right in sign). Trends between faces are barely tested. No measured case had a halogen, a precursor or a large ligand, or was on Mo or a compound.", "That check is of clean faces. Among spectators only two values were checked, water's binding among O on Ru and CO's barrier to burning among O on Rh (with 0.44 of a layer, against the measured 0.5), and the mean absolute error was 0.18 eV (20% of the mean size) in rev-vdW-DF2, 0.33 (37%) in r²SCAN+rVV10, 0.18 (21%) in optB88-vdW and 0.27 (30%) in RPBE. These are too few for a pass.", "A lower arrangement may exist. A fragment that is no step's reactant has seldom had such a start.", "Of 161 random states and tops on covered faces, a search twice as long from another seed found one lower by over 0.1 eV for 29 (18%), by 1.12 eV at most, and only a higher one for 25. It found one for 1 of the 2 that had none.", "In 14 random cases with no spin in the narrower cells, VASP's r²SCAN+rVV10 gave the saddles' heights over their two ends within 0.008 eV of this program's on average (1.0% of their mean size), and 0.04 eV at worst."], "search": "The learned potential PET-MAD relaxed 32 starts, and then 16 changes to the lowest. Another learned potential relaxed the lowest again, with more starts. DFT relaxed 3 of the proposed structures.", "reaction": "CH3(g) → CH3*", "its_energy_eV": {"covered": {"rev-vdW-DF2": -2.82, "r²SCAN+rVV10": -2.85, "optB88-vdW": -2.86, "RPBE": -2.49, "range": "0.37 eV, 13% of their mean size (0.04 eV without RPBE)", "signs": "agree"}, "clean": {"rev-vdW-DF2": -2.55, "r²SCAN+rVV10": -2.52, "optB88-vdW": -2.48, "RPBE": -2.03}}, "rise_from_the_clean_face_eV": {"rev-vdW-DF2": -0.27, "r²SCAN+rVV10": -0.33, "optB88-vdW": -0.38, "RPBE": -0.46, "range": "0.19 eV, 53% of their mean size (0.11 eV without RPBE)", "signs": "agree"}, "in_rev-vdW-DF2": {"bonded": "C to 1 Si", "bonded_on_the_clean_face": "C to 1 Nb and 1 Si; H to 1 Nb", "bonds_to_the_slab_Å": {"C1–Si(l)": [1.9]}, "own_bonds_Å": {"C1–H2": 1.1, "C1–H3": 1.1, "C1–H4": 1.1}, "bader_charge_e": -0.63, "bader_charges_e": {"C1": -0.69, "H2": 0.02, "H3": 0.02, "H4": 0.02}, "work_function_eV": {"the_layer_alone": 4.68, "with_it": 4.55}, "structure_Å": "C1 0.00 0.00 4.44; H2 -1.06 0.22 4.63; H3 0.22 -1.01 4.81; H4 0.61 0.72 4.99; Si(l) 0.37 0.13 2.58"}, "doubts": ["Some of these results are doubtful; see the notes after them."], "notes_on_the_results": {"doubts": ["CH3* moves distant atoms of the slab or the layer by up to 0.54 Å, so its energy may include a change of the face itself."]}, "run_times": ["a search for a fragment's layers with the learned potential PET-MAD (120 atoms): 4,608 s on 16 vCPUs (AMD EPYC).", "anneals by molecular dynamics, and relaxations with a learned potential, and not DFT (108 atoms): 109 s on one shared H100.", "relaxations with a learned potential, and not DFT, 2 runs (108 to 112 atoms): 1 to 21 s each on one shared H100.", "rev-vdW-DF2 relaxation of a slab in our DFT code, 8 runs (108 to 112 atoms): 69 to 280 s each on 16 vCPUs (AMD EPYC, Intel Xeon).", "rev-vdW-DF2 single point on a slab in our DFT code, with a search for lower electronic states, 3 runs (108 to 112 atoms): 40 to 531 s each on 16 vCPUs (AMD EPYC, Intel Xeon).", "a search for a fragment's poses with the learned potential PET-MAD (112 atoms): 185 s on 16 vCPUs (AMD EPYC).", "r²SCAN+rVV10 single point on a slab in our DFT code, with a search for lower electronic states, 2 runs (108 to 112 atoms): 116 to 400 s each on 16 vCPUs (AMD EPYC, Intel Xeon).", "optB88-vdW single point on a slab in our DFT code, with a search for lower electronic states, 2 runs (108 to 112 atoms): 63 to 65 s each on 16 vCPUs (AMD EPYC).", "RPBE single point on a slab in our DFT code, with a search for lower electronic states, 2 runs (108 to 112 atoms): 37 to 40 s each on 16 vCPUs (AMD EPYC).", "rev-vdW-DF2 force constants of an adsorbate by finite differences in our DFT code (112 atoms): 333 s on 16 vCPUs (AMD EPYC)."]}